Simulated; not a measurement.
{"formula": "Cu2NiSn", "space_group": "Pmmn", "property": "plasma frequency and Fermi velocity", "method": {"name": "r²SCAN", "program": "The DFT code and BoltzTraP2 26.3.1", "known_error": "In our tests on 28 metals, its plasma frequencies missed the measured ones by 13% in the median and were mostly too high, most of all in the magnets Fe and FeSn, at 1.7 and 2.6 times the measured."}, "notes": ["BoltzTraP2 interpolated the bands from 330 irreducible k-points. The sums over the Fermi surface are at 300 K, without spin–orbit coupling. The plasma frequency is Drude's, unscreened. All electrons are taken to have one mean free path λ, which isn't calculated. Correlations that make electrons heavier are left out."], "structure": {"origin_choice": 2, "cell": {"a": 4.292, "b": 5.239, "c": 4.768}, "sites": [["Cu", "4e", 0.25, 0.0011, 0.1451], ["Ni", "2a", 0.25, 0.25, 0.6673], ["Sn", "2b", 0.25, 0.75, 0.6472]], "relaxed_in": "r²SCAN", "starting_structure": "a calculated one from the Open Quantum Materials Database"}, "values": {"plasma_frequency_eV": 6.22, "rms_fermi_velocity_1e5_m_per_s": 7.12, "resistivity_times_mean_free_path_1e-16_ohm_m2": 9.56, "lowest_plasma_frequency_eV": 5.59, "highest_plasma_frequency_eV": 7.32, "resistivity_times_mean_free_path_along_best_axis_1e-16_ohm_m2": 7.09, "resistivity_times_mean_free_path_along_worst_axis_1e-16_ohm_m2": 11.9}, "ground_state": {"method": "r²SCAN", "program": "dft", "energy_above_hull_meV_per_atom": 88, "magnetic_order": "none"}, "notes_on_the_results": {"notes": ["The plasma frequency is 7.32 eV along a, 5.60 along b and 5.59 along c, with a root mean square of 6.22. On their own k-mesh, these sums have 0.39 states per eV and atom at the Fermi level.", "The resistivity times λ is 7.09 × 10⁻¹⁶ Ω m² along a, 11.3 along c and 11.9 along b, with a harmonic mean of 9.56."]}, "run_times": {"this_property": ["r²SCAN single point with band energies (8 atoms, 420 k-points, bands at 128 k-points): 22 s on 4 vCPUs (AMD EPYC).", "r²SCAN single point with band energies, 2 runs (8 atoms, 420 k-points): 10 s (bands at 330 k-points) and 12 s (bands at 320 k-points) on 16 vCPUs (AMD EPYC).", "BoltzTraP2, band interpolation and Boltzmann transport, 2 runs (8 atoms, 5 bands): 10 s (330 irreducible k-points) and 13 s (128 irreducible k-points) on 4 vCPUs (Intel Xeon).", "Together these used 8.9 vCPU-minutes."]}}